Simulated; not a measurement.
{"material": "amorphous Zr₇₆Y₁₆La₈ oxide", "family": "amorphous high-κ oxides", "design": {"base": "Zr", "second": "La", "second_percent": 8, "third": "Y", "third_percent": 16, "fourth": null, "fourth_percent": 0, "nitrogen": 0}, "nominal_atomic_percent": {"La": 2.78, "O": 65.28, "Y": 5.56, "Zr": 26.39}, "method": "One cell of this glass, which learned potentials quenched from the melt and DFT then relaxed. One cell's values scatter about the glass's. Springs kept the hot anions from pairing. So fast a quench leaves more disorder than a real glass has, and the composition may really crystallise or unmix. VASP then calculated the cells in r²SCAN+rVV10 at one k-point, without spin. A cell counts as relaxed if no force is over 0.15 eV/Å. A learned potential proposes how the ions follow a strain or a field, and directions in which it slides are pinned. That can leave one cell's modulus a fifth too high. The moduli are Voigt's averages, an upper bound. Neighbours are counted within 1.32 times the cation's usual distance to its three nearest anions, and their means are over the cations. The mean bond length averages each kind of bond's median. The formation energy is from the elements' crystals and molecules, whose runs had their own cutoff and k-meshes, with no correction. The electrons' responses are plain r²SCAN's. The spectrum is of independent electrons on a finer mesh, with the empty bands raised by HSE06's shift. Tauc's line is fitted where α is 30,000 to 200,000 per cm, and no gap is given where it ends well below the cells' lowest transitions. The index is at 633 nm, from ε∞ in a finite field, with that spectrum's dispersion.", "check_against_measurements": {"summary": "Against measurements on dense films and bulk glasses of oxides and oxynitrides, this method's mean error, and its root-mean-square error in a change, were: density 1% low and 5% (45 cases); Young's modulus 18% low and 21% (29 cases); index 1% high and 3% (34 cases); dielectric constant κ 3% low and 37% (76 cases); Tauc gap 13% low and 23% (31 cases, and 1 with no value). Over amorphous materials of all sorts, they were 1% high and 2% for 50 bond lengths, and 1% high and 13% for 53 coordination numbers. No formation energy or thermal conductivity was compared.", "properties": {"density": {"bar": "met", "least_change_taken_as_resolved": "12%"}, "Young's modulus": {"bar": "missed, with an error in a change of 21% (23% among films), against a bar of 11% and 64% for predicting no change", "least_change_taken_as_resolved": "26%"}, "refractive index": {"bar": "missed, with an error in a change of 4.1% among films, against a bar of 3.5% and 19% for predicting no change", "least_change_taken_as_resolved": "7%"}, "dielectric constant κ": {"bar": "missed, with an error in a change of 37% (45% among films), against a bar of 15% and 90% for predicting no change", "least_change_taken_as_resolved": "57%"}, "Tauc gap": {"bar": "missed, with an error in a change of 23%, against a bar of 9% and 39% for predicting no change", "least_change_taken_as_resolved": "26%"}, "mean bond length": {"bar": "missed, with an error in a change of 2.7% among films, against a bar of 2% and 22% for predicting no change", "least_change_taken_as_resolved": "4%"}, "mean coordination number": {"bar": "missed, with an error in a change of 13% (15% among films), against a bar of 10% and 69% for predicting no change", "least_change_taken_as_resolved": "17%"}}}, "known_limit": "In the comparison with measurements, five of nine films with much La or Zr had a calculated κ of 1.6 to 1.8 times the measured one, though two of LaLuO₃ had a third too little. So a rise in κ that comes from adding either may not be real.", "atoms_in_the_cell": {"La": 3, "O": 64, "Y": 5, "Zr": 26}, "density_g_per_cm3": 5.589, "youngs_modulus_gpa": 135.136, "mean_coordination": 6.706, "mean_bond_length_angstrom": 2.202, "formation_energy_ev_per_atom": -3.726, "static_dielectric_constant": 21.854, "refractive_index": 2.151, "tauc_gap_ev": 5.129, "bulk_modulus_gpa": 121.039, "shear_modulus_gpa": 51.425, "electronic_dielectric_constant": 4.478, "hse06_gap_between_levels_at_gamma_ev": 5.195, "failures": [], "structure_from_the_learned_potential": {"cubic_cell_side_angstrom": 10.832, "positions_angstrom": {"La": [[6.818, 9.013, 3.145], [2.857, 3.056, 9.642], [1.223, 8.878, 5.783]], "O": [[6.32, 0.626, 1.641], [0.631, 7.133, 7.535], [7.65, 5.309, 5.135], [5.02, 10.731, 7.389], [3.903, 9.168, 9.937], [5.885, 8.6, 0.838], [4.713, 3.963, 10.728], [9.705, 1.337, 2.077], [4.286, 0.962, 9.73], [1.311, 1.551, 10.716], [6.649, 5.364, 7.531], [5.234, 2.925, 7.598], [0.183, 4.36, 10.126], [3.913, 6.383, 6.259], [8.041, 6.536, 2.846], [10.505, 1.276, 4.865], [1.044, 6.771, 4.797], [3.235, 8.584, 7.402], [5.834, 8.049, 7.839], [6.631, 2.332, 10.442], [10.486, 10.047, 7.359], [7.05, 3.239, 2.985], [8.422, 7.866, 8.307], [4.518, 4.356, 2.499], [7.591, 2.934, 8.179], [8.139, 4.783, 9.884], [3.438, 9.866, 1.713], [1.434, 9.75, 9.339], [9.428, 3.959, 1.672], [5.679, 6.492, 9.844], [10.348, 4.716, 4.645], [3.969, 1.734, 2.021], [3.354, 8.732, 4.619], [0.85, 2.792, 2.897], [1.388, 10.397, 3.865], [8.74, 10.246, 4.614], [6.63, 10.35, 9.91], [2.72, 4.603, 4.564], [7.638, 0.252, 7.569], [10.295, 8.456, 3.245], [8.386, 7.48, 0.08], [10.266, 1.88, 7.675], [9.726, 4.81, 7.319], [0.687, 9.702, 1.28], [6.477, 8.103, 5.335], [5.205, 6.821, 3.062], [3.992, 4.939, 8.397], [9.333, 7.341, 5.704], [6.585, 5.071, 1.273], [1.832, 3.902, 6.952], [8.643, 9.788, 1.848], [2.462, 7.027, 1.716], [3.03, 1.846, 4.505], [2.612, 10.73, 6.284], [9.656, 1.965, 10.243], [2.047, 4.11, 1.061], [10.436, 6.376, 1.642], [5.394, 4.064, 5.099], [2.826, 6.679, 10.117], [1.943, 1.34, 8.255], [9.651, 9.957, 10.052], [8.157, 2.288, 5.514], [0.395, 7.638, 10.405], [5.224, 10.386, 4.402]], "Y": [[3.115, 6.696, 3.905], [9.35, 2.952, 3.72], [4.602, 6.159, 0.932], [1.456, 1.741, 6.091], [8.228, 0.605, 0.439]], "Zr": [[0.164, 2.779, 1.003], [6.83, 8.267, 9.779], [8.485, 5.544, 0.917], [2.212, 8.805, 0.31], [3.357, 10.8, 3.655], [7.001, 3.698, 6.286], [9.045, 0.549, 6.26], [1.207, 5.852, 0.393], [10.339, 8.418, 8.652], [9.816, 6.594, 3.932], [3.842, 4.408, 6.367], [4.072, 6.982, 8.404], [2.819, 3.242, 3.033], [10.287, 10.599, 3.276], [0.151, 0.632, 9.243], [4.855, 9.167, 6.054], [5.715, 2.785, 1.498], [7.543, 6.991, 6.614], [6.18, 4.317, 9.302], [0.52, 5.399, 6.331], [6.196, 1.172, 8.529], [4.951, 10.504, 0.476], [6.367, 5.182, 3.462], [3.177, 10.511, 8.331], [9.47, 3.564, 8.81], [9.961, 8.433, 1.122]]}}, "structure_relaxed_by_dft": {"cubic_cell_side_angstrom": 10.814, "positions_angstrom": {"La": [[6.801, 9.002, 3.14], [2.841, 3.057, 9.609], [1.227, 8.864, 5.768]], "O": [[6.3, 0.622, 1.636], [0.645, 7.117, 7.527], [7.659, 5.284, 5.119], [5.023, 10.704, 7.38], [3.905, 9.144, 9.913], [5.869, 8.576, 0.834], [4.688, 3.956, 10.72], [9.68, 1.34, 2.061], [4.262, 0.965, 9.707], [1.304, 1.527, 10.7], [6.631, 5.36, 7.511], [5.202, 2.921, 7.572], [0.201, 4.347, 10.091], [3.902, 6.386, 6.259], [8.036, 6.514, 2.834], [10.481, 1.269, 4.856], [1.052, 6.762, 4.777], [3.224, 8.581, 7.384], [5.822, 8.041, 7.826], [6.605, 2.323, 10.418], [10.47, 10.027, 7.345], [7.039, 3.223, 2.974], [8.407, 7.837, 8.298], [4.503, 4.359, 2.499], [7.561, 2.935, 8.162], [8.125, 4.775, 9.862], [3.431, 9.848, 1.71], [1.434, 9.727, 9.324], [9.425, 3.962, 1.673], [5.674, 6.476, 9.824], [10.357, 4.694, 4.631], [3.948, 1.724, 2.035], [3.36, 8.717, 4.594], [0.845, 2.753, 2.91], [1.391, 10.398, 3.853], [8.716, 10.225, 4.603], [6.612, 10.336, 9.896], [2.689, 4.594, 4.576], [7.648, 0.246, 7.594], [10.264, 8.447, 3.25], [8.376, 7.47, 0.081], [10.239, 1.879, 7.652], [9.696, 4.799, 7.288], [0.689, 9.692, 1.287], [6.469, 8.073, 5.322], [5.209, 6.816, 3.057], [3.989, 4.937, 8.395], [9.348, 7.303, 5.701], [6.574, 5.048, 1.262], [1.829, 3.893, 6.972], [8.627, 9.785, 1.846], [2.46, 7.01, 1.719], [3.038, 1.861, 4.516], [2.632, 10.727, 6.252], [9.632, 1.965, 10.216], [2.022, 4.087, 1.074], [10.428, 6.371, 1.646], [5.379, 4.093, 5.082], [2.816, 6.672, 10.104], [1.93, 1.337, 8.23], [9.636, 9.936, 10.04], [8.128, 2.274, 5.502], [0.39, 7.623, 10.388], [5.226, 10.373, 4.407]], "Y": [[3.13, 6.682, 3.901], [9.329, 2.949, 3.717], [4.607, 6.169, 0.936], [1.442, 1.751, 6.074], [8.211, 0.609, 0.435]], "Zr": [[0.168, 2.763, 1.006], [6.822, 8.257, 9.752], [8.474, 5.537, 0.908], [2.217, 8.787, 0.313], [3.362, 10.798, 3.661], [6.983, 3.694, 6.272], [9.018, 0.547, 6.246], [1.205, 5.841, 0.394], [10.322, 8.4, 8.64], [9.824, 6.572, 3.918], [3.835, 4.402, 6.369], [4.059, 6.98, 8.397], [2.807, 3.24, 3.032], [10.273, 10.587, 3.267], [0.147, 0.63, 9.218], [4.851, 9.137, 6.047], [5.694, 2.782, 1.495], [7.547, 6.971, 6.6], [6.159, 4.322, 9.291], [0.529, 5.396, 6.324], [6.182, 1.179, 8.509], [4.938, 10.488, 0.467], [6.365, 5.169, 3.452], [3.171, 10.5, 8.309], [9.454, 3.556, 8.791], [9.945, 8.43, 1.129]]}}, "run_times": ["melt and quench on the learned potential PET-MAD-S 1.6 (with VASP's single points, to correct its pressure), 6 runs (98 atoms): 3,653 to 5,943 s each on 4 vCPUs (Intel Xeon).", "r²SCAN+rVV10 relaxation in VASP, 6 runs (98 atoms): 468 to 2,687 s each on 16 vCPUs (AMD EPYC, Intel Xeon).", "r²SCAN response to a field in VASP, 4 runs (98 atoms): 1,773 to 4,096 s each on 16 vCPUs (AMD EPYC, Intel Xeon).", "r²SCAN+rVV10 force constants in VASP, 4 runs (98 atoms): 540 to 1,852 s each on 16 vCPUs (AMD EPYC, Intel Xeon).", "r²SCAN+rVV10 elastic constants in VASP, 6 runs (98 atoms): 884 to 1,646 s each on 16 vCPUs (AMD EPYC, Intel Xeon).", "HSE06 levels in VASP, 4 runs (98 atoms): 309 to 1,028 s each on 16 vCPUs (AMD EPYC).", "r²SCAN optical spectrum in VASP, 4 runs (98 atoms): 950 to 1,566 s each on 16 vCPUs (AMD EPYC)."]}